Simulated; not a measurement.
{"formula": "Zr2Pd2Cu2InAl", "space_group": "P-4m2", "property": "Bader charges", "method": {"name": "r²SCAN, with Bader's analysis of the density", "program": "our DFT code", "known_error": "In our tests on over 100 crystals, our DFT code's and VASP's mean charges of an element differed by 0.01 e in the median, and by about 0.3 e at most, in perchlorates, where our DFT code's match a calculation with all the electrons."}, "notes": ["A Bader charge is not an oxidation state: in a salt it's usually smaller, and in an alloy it also counts how the atoms share the space.", "Our own script averages the atoms' charges, and gives any maximum of the density on a bond between two like atoms of a non-metal or metalloid to those atoms.", "Electrons between the atoms, as in an electride, count as an atom's unless the density has a maximum there."], "structure": {"cell": {"a": 4.525, "c": 6.431}, "sites": [["Zr", "1a", 0, 0, 0], ["Zr", "1c", 0.5, 0.5, 0.5], ["Pd", "2g", 0, 0.5, 0.2667], ["Cu", "2g", 0, 0.5, 0.7348], ["In", "1b", 0.5, 0.5, 0], ["Al", "1d", 0, 0, 0.5]], "relaxed_in": "r²SCAN", "starting_structure": "a calculated one from the Open Quantum Materials Database"}, "values": {"mean_charges_e": {"Zr": 1.59, "Pd": -1.5, "Cu": -0.67, "In": 0.03, "Al": 1.14}, "mean_basin_volumes_Å3": {"Zr": 13.8, "Pd": 21.6, "Cu": 16.0, "In": 18.7, "Al": 10.4}}, "ground_state": {"method": "r²SCAN", "program": "our DFT code", "energy_above_hull_meV_per_atom": 10, "magnetic_order": "none"}, "run_times": {"this_property": ["Our DFT code, r²SCAN single point with Bader charges (8 atoms, 640 k-points): 37 s on 4 vCPUs (AMD EPYC)."]}}